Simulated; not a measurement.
{"formula": "Sc2IrGa6", "space_group": "Cmmm", "property": "relaxed structure and formation energy", "method": {"name": "r²SCAN", "program": "dft", "known_error": "On alloys and other crystals with few anions or none in our tests, it missed measured formation enthalpies by 0.05 eV per atom and volumes by 1.5% on average. Its competing phases and elements may have used any of our builds. Put on one zero, their energies agreed within 0.13 meV per atom in nine of ten, but about one magnetic run in fifty ended in another state."}, "notes": ["A learned potential took the relaxation's first steps, and DFT finished it. No distortion of lower symmetry was looked for, except any that an order of spins or orbitals brings, so the crystal may be unstable against one.", "The values with spin–orbit coupling rest on a further run, with no atom moved. All the others leave it out.", "The hull is built from a list of measured and predicted phases of these elements, in the same method. Most of those were relaxed by a learned potential and then loosely by DFT, which in a few left the potential's cell as it was.", "In our tests the cohesive energies of 22 transition metals missed by 0.4 eV per atom on average, and a compound carries its elements' errors in proportion.", "The states at the Fermi level are averaged over about 0.1 eV.", "A label such as Ga1 counts that element's sites, in the structure's order.", "The formation energy is relative to hcp Sc (ferromagnetic in r²SCAN, unlike the real metal; the moments lower that metal by about 40 meV per Sc atom), fcc Ir and α-Ga.", "Our list of phases has no other structure of this formula, so none was compared."], "structure": {"cell": {"a": 6.476, "b": 11.527, "c": 4.097}, "sites": [["Sc", "4i", 0, 0.2849, 0], ["Ir", "2c", 0.5, 0, 0.5], ["Ga", "4g", 0.2504, 0, 0], ["Ga", "8q", 0.199, 0.1447, 0.5]], "relaxed_in": "r²SCAN", "before_relaxation": {"source": "a calculated one from the Alexandria database", "space_group": "Cmmm", "cell": {"a": 6.522, "b": 11.646, "c": 4.129}, "sites": [["Sc", "4i", 0, 0.2861, 0], ["Ir", "2c", 0.5, 0, 0.5], ["Ga", "4g", 0.2472, 0, 0], ["Ga", "8q", 0.1993, 0.145, 0.5]]}}, "values": {"formation_energy_eV_per_atom": -0.56, "energy_above_hull_meV_per_atom": 75, "cohesive_energy_eV_per_atom": 4.14, "band_gap_eV": 0.0, "states_at_fermi_level_per_eV_per_atom": 0.31, "unenhanced_sommerfeld_coefficient_mJ_per_K2_per_mol_of_atoms": 0.73, "density_g_per_cm3": 7.61, "volume_Å3_per_atom": 16.99, "magnetic_order": "none", "formation_energy_with_spin_orbit_eV_per_atom": -0.556, "band_gap_with_spin_orbit_eV": 0.0, "states_at_fermi_level_with_spin_orbit_per_eV_per_atom": 0.31, "dimensions_of_bonding": 3, "is_polar": false, "nearest_neighbours_Å": {"Ga–Ga": 2.52, "Ir–Ga": 2.57, "Sc–Ga": 2.91}, "neighbours": {"Sc": "10 Ga (4 at 2.91, 4 at 2.94 and 2 at 2.96 Å), 2 Ir at 3.22 Å and 2 Sc at 3.34 Å", "Ir": "8 Ga (4 at 2.57 and 4 at 2.61 Å) and 4 Sc at 3.22 Å", "Ga1": "2 Ir at 2.61 Å, 6 Ga (4 at 2.66, 1 at 3.23 and 1 at 3.24 Å) and 2 Sc at 2.96 Å", "Ga2": "4 Ga (1 at 2.52, 1 at 2.58 and 2 at 2.66 Å), 1 Ir at 2.57 Å and 4 Sc (2 at 2.91 and 2 at 2.94 Å)"}, "lowest_mixture_of_other_formulas": [{"formula": "Sc2Ir3Ga9", "space_group": "Cmcm", "share_of_atoms": 0.415, "formation_energy_eV_per_atom": -0.663, "structure_is_by_analogy": true}, {"formula": "ScGa3", "space_group": "Pm-3m", "share_of_atoms": 0.385, "formation_energy_eV_per_atom": -0.513, "structure_is_from": "the Materials Project"}, {"formula": "Sc3IrGa5", "space_group": "P-62m", "share_of_atoms": 0.2, "formation_energy_eV_per_atom": -0.812, "structure_is_by_analogy": true}], "energy_above_that_mixture_meV_per_atom": 75}, "notes_on_the_results": {"notes": ["No lower state came from starting with parallel or opposed spins."]}, "run_times": {"relaxation_and_ground_state": ["The learned potential PET-MAD, first guess at the structure, which DFT may not use (9 atoms): 12 s on 4 vCPUs (Intel Xeon).", "r²SCAN single point, 9 runs (9 atoms): from 10 s (256 k-points, light settings) to 33 s (224 k-points, spin-polarised, light settings) on 4 vCPUs (Intel Xeon), summing to 2.8 min.", "r²SCAN single point, 4 runs (18 atoms, spin-polarised, light settings): from 15 s to 39 s (both of those: 144 k-points) on 16 vCPUs (Intel Xeon), summing to 88 s.", "r²SCAN relaxation, 2 runs (9 atoms): 11 s (240 k-points, 6 steps) and 11 s (648 k-points, 3 steps) on 16 vCPUs (Intel Xeon).", "r²SCAN single point with band energies (9 atoms, 288 k-points, bands at 237 k-points): 9 s on 16 vCPUs (Intel Xeon).", "r²SCAN single point with density of states (9 atoms, 175 k-points, 1,400-point k-mesh for the density of states): 11 s on 16 vCPUs (Intel Xeon).", "r²SCAN+SOC single point with density of states (9 atoms, 175 k-points, 1,400-point k-mesh for the density of states): 37 s on 16 vCPUs (Intel Xeon).", "Together these used 56 vCPU-minutes."]}}